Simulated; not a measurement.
{"formula": "CuPSe2", "space_group": "Pnma", "property": "relaxed structure and formation energy", "method": {"name": "r²SCAN", "program": "dft", "known_error": "On compounds other than oxides and halides in our tests, it missed measured formation enthalpies by 0.06 eV per atom and volumes by 1.6% on average. Its competing phases and elements may have used any of our builds. Put on one zero, their energies agreed within 0.13 meV per atom in nine of ten, but about one magnetic run in fifty ended in another state."}, "notes": ["A learned potential took the relaxation's first steps, and DFT finished it. No distortion of lower symmetry was looked for, except any that an order of spins or orbitals brings, so the crystal may be unstable against one.", "The hull is built from a list of measured and predicted phases of these elements, in the same method. Most of those were relaxed by a learned potential and then loosely by DFT, which in a few left the potential's cell as it was.", "In our tests the cohesive energies of 22 transition metals missed by 0.4 eV per atom on average, and a compound carries its elements' errors in proportion.", "The states at the Fermi level are averaged over about 0.1 eV.", "A label such as Se1 counts that element's sites, in the structure's order.", "The formation energy is relative to fcc Cu, black P (measured enthalpies usually start from red P or else from white P, which lies higher) and trigonal Se."], "structure": {"cell": {"a": 8.278, "b": 3.955, "c": 11.17}, "sites": [["Cu", "4c", 0.2118, 0.25, 0.141], ["P", "4c", 0.049, 0.25, 0.4613], ["Se", "4c", 0.3066, 0.25, 0.5149], ["Se", "4c", 0.4822, 0.25, 0.2284]], "relaxed_in": "r²SCAN", "before_relaxation": {"source": "a calculated one from the Alexandria database", "space_group": "Pnma", "cell": {"a": 8.338, "b": 4.067, "c": 11.103}, "sites": [["Cu", "4c", 0.2112, 0.25, 0.136], ["P", "4c", 0.0442, 0.25, 0.4619], ["Se", "4c", 0.3048, 0.25, 0.5143], ["Se", "4c", 0.4789, 0.25, 0.2316]]}}, "values": {"formation_energy_eV_per_atom": -0.112, "energy_above_hull_meV_per_atom": 60, "cohesive_energy_eV_per_atom": 3.2, "band_gap_eV": 0.0, "states_at_fermi_level_per_eV_per_atom": 0.34, "unenhanced_sommerfeld_coefficient_mJ_per_K2_per_mol_of_atoms": 0.8, "density_g_per_cm3": 4.59, "volume_Å3_per_atom": 22.86, "magnetic_order": "none", "dimensions_of_bonding": 3, "is_polar": false, "nearest_neighbours_Å": {"P–Se": 2.19, "Cu–Se": 2.4}, "neighbours": {"Cu": "4 Se (1 at 2.40, 2 at 2.43 and 1 at 2.44 Å) [CuSe₄ tetrahedron, angles 107 to 119°]", "P": "2 Se at 2.19 and 2.21 Å and 2 P at 2.31 Å", "Se1": "1 P at 2.21 Å and 2 Cu at 2.43 Å", "Se2": "1 P at 2.19 Å and 2 Cu at 2.40 and 2.44 Å"}, "shortest_distances_of_other_pairs_Å": {"Cu–Cu": 3.96}, "lowest_mixture_of_other_formulas": [{"formula": "Cu3PSe4", "space_group": "Pmn2_1", "share_of_atoms": 0.667, "formation_energy_eV_per_atom": -0.206, "structure_is_from": "the Materials Project"}, {"formula": "PSe", "space_group": "P2_1/c", "share_of_atoms": 0.333, "formation_energy_eV_per_atom": -0.102, "structure_is_from": "the Materials Project"}], "energy_above_that_mixture_meV_per_atom": 60}, "notes_on_the_results": {"notes": ["Through its 4 Se, Cu shares corners with 4 Cu (Cu–Se–Cu 109 to 166°). That count leaves out P.", "Another structure of this formula, one built by analogy with a form of CuSbSe₂, in space group Pnma too but with its atoms arranged differently, lies 64 meV per atom above the crystal.", "No lower state came from starting with parallel spins."]}, "run_times": {"relaxation_and_ground_state": ["The learned potential PET-MAD, first guess at the structure, which DFT may not use (16 atoms): 19 s on 4 vCPUs (Intel Xeon).", "r²SCAN single point, 2 runs (16 atoms): 36 s (108 k-points, light settings) and 38 s (24 k-points, spin-polarised) on 4 vCPUs (Intel Xeon).", "r²SCAN single point, 3 runs (16 atoms): from 8 s (108 k-points, spin-polarised, light settings) to 19 s (264 k-points) on 16 vCPUs, summing to 45 s.", "r²SCAN relaxation, 2 runs (16 atoms): 13 s (60 k-points, 8 steps) and 16 s (120 k-points, 4 steps) on 16 vCPUs.", "r²SCAN single point with band energies (16 atoms, 120 k-points, bands at 134 k-points): 16 s on 16 vCPUs (AMD EPYC).", "Together these used 30 vCPU-minutes."]}}